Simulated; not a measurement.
{"formula": "Mg2Co3P", "space_group": "R-3m", "property": "relaxed structure and formation energy", "method": {"name": "r²SCAN", "program": "dft", "known_error": "On magnetic metals in our tests, it missed measured formation enthalpies by 0.08 eV per atom and volumes by 2% on average. Its competing phases and elements may have used any of our builds. Put on one zero, their energies agreed within 0.13 meV per atom in nine of ten, but about one magnetic run in fifty ended in another state."}, "notes": ["A learned potential took the relaxation's first steps, and DFT finished it. No distortion of lower symmetry was looked for, except any that an order of spins or orbitals brings, so the crystal may be unstable against one.", "The hull is built from a list of measured and predicted phases of these elements, in the same method. Most of those were relaxed by a learned potential and then loosely by DFT, which in a few left the potential's cell as it was.", "In our tests the cohesive energies of 22 transition metals missed by 0.4 eV per atom on average, and a compound carries its elements' errors in proportion.", "The states at the Fermi level are averaged over about 0.1 eV.", "The formation energy is relative to hcp Mg, ferromagnetic fcc Co (lower in r²SCAN than its usual form) and black P (measured enthalpies usually start from red P or else from white P, which lies higher).", "Our list of phases has no other structure of this formula, so none was compared.", "r²SCAN puts the magnetic metals Cr, Fe and Co too low in energy beside many of their compounds, so one that has been made can seem unstable, most of all where that element is among its competing phases. In our tests, the formation energies of CoSb, Co₂P, Zr₂Co, HfCo₂, FeGe, FeSi and Cr₃Si lay about 0.1 to 0.2 eV per atom above measured ones, but those of Pt's alloys with Cr or Fe (CrPt₃, FePt, FePt₃ and Fe₃Pt) lay about as far below.", "r²SCAN can give a metal moments that are too large, or that the real one lacks, and can choose the wrong order."], "structure": {"cell": {"a": 4.912, "c": 10.821}, "sites": [["Mg", "6c", 0, 0, 0.3758], ["Co", "9d", 0.5, 0, 0.5], ["P", "3a", 0, 0, 0]], "relaxed_in": "r²SCAN", "before_relaxation": {"source": "a calculated one from the Alexandria database", "space_group": "R-3m", "cell": {"a": 4.964, "c": 10.768}, "sites": [["Mg", "6c", 0, 0, 0.3749], ["Co", "9d", 0.5, 0, 0.5], ["P", "3a", 0, 0, 0]]}}, "values": {"formation_energy_eV_per_atom": -0.254, "energy_above_hull_meV_per_atom": 89, "cohesive_energy_eV_per_atom": 3.75, "band_gap_eV": 0.0, "states_at_fermi_level_per_eV_per_atom": 0.3, "unenhanced_sommerfeld_coefficient_mJ_per_K2_per_mol_of_atoms": 0.71, "density_g_per_cm3": 5.65, "volume_Å3_per_atom": 12.56, "magnetic_order": "ferromagnetic", "kind_of_order_is_decided_in_this_method": true, "net_moment_μB_per_formula_unit": 2.22, "dimensions_of_bonding": 3, "is_polar": false, "nearest_neighbours_Å": {"Co–P": 2.29, "Mg–Co": 2.67}, "neighbours": {"Mg": "9 Co (3 at 2.67 and 6 at 2.80 Å), 4 Mg (1 at 2.69 and 3 at 2.98 Å) and 3 P at 2.87 Å", "Co": "2 P at 2.29 Å, 4 Co at 2.46 Å and 6 Mg (2 at 2.67 and 4 at 2.80 Å)", "P": "6 Co at 2.29 Å and 6 Mg at 2.87 Å [PCo₆Mg₆ icosahedron]"}, "lowest_mixture_of_other_formulas": [{"formula": "Co", "share_of_atoms": 0.5}, {"formula": "Mg3P2", "space_group": "Ia-3", "share_of_atoms": 0.417, "formation_energy_eV_per_atom": -0.824, "structure_is_from": "the Materials Project"}, {"formula": "Mg", "share_of_atoms": 0.083}], "energy_above_that_mixture_meV_per_atom": 89}, "notes_on_the_results": {"notes": ["Through its 3 P, Mg shares edges with 3 Mg, and corners with 9 Mg (Mg–P–Mg 117 to 180°). That count leaves out Co.", "The relaxed crystal is itself among the listed phases, one built by analogy with a form of Mg₂Ni₃P."]}, "run_times": {"relaxation_and_ground_state": ["The learned potential PET-OMat, first guess at the structure, which DFT may not use (6 atoms): 12 s on 4 vCPUs (AMD EPYC).", "r²SCAN single point, 8 runs: from 8 s (6 atoms, 5×5×5 k-mesh, spin-polarised) to 22 s (6 atoms, 1,400 k-points, spin-polarised) on 4 vCPUs (AMD EPYC), summing to 1.7 min.", "r²SCAN single point, 7 runs (spin-polarised): from 10 s (12 atoms, 700 k-points) to 25 s (24 atoms, 196 k-points, light settings) on 16 vCPUs (AMD EPYC), summing to 1.9 min.", "r²SCAN relaxation, 2 runs (spin-polarised, 6 steps): 7 s (6 atoms, 8×8×8 k-mesh) and 12 s (12 atoms, 256 k-points) on 16 vCPUs (AMD EPYC).", "r²SCAN single point (6 atoms, 676 k-points, spin-polarised, light settings): 79 s on 4 vCPUs (AMD EPYC).", "r²SCAN single point (12 atoms, 338 k-points, spin-polarised, light settings): 24 s on 16 vCPUs (AMD EPYC).", "r²SCAN relaxation (12 atoms, 256 k-points, spin-polarised, 5 steps): 68 s on 16 vCPUs (AMD EPYC).", "r²SCAN single point with band energies (6 atoms, 1,400 k-points, bands at 288 k-points, spin-polarised): 12 s on 16 vCPUs (AMD EPYC).", "Together these used 76 vCPU-minutes."]}}